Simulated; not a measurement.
{"formula": "Pt12In3Al", "space_group": "P4/mmm", "property": "Bader charges", "method": {"name": "r²SCAN, with Bader's analysis of the density", "program": "our DFT code", "known_error": "In our tests on over 100 crystals, our DFT code's and VASP's mean charges of an element differed by 0.01 e in the median, and by about 0.3 e at most, in perchlorates, where our DFT code's match a calculation with all the electrons."}, "notes": ["Sites are numbered by element in the order of the structure's list, and are given only where an element's atoms differ by 0.05 e or more.", "A Bader charge is not an oxidation state: in a salt it's usually smaller, and in an alloy it also counts how the atoms share the space.", "Our own script averages the atoms' charges, and gives any maximum of the density on a bond between two like atoms of a non-metal or metalloid to those atoms.", "Electrons between the atoms, as in an electride, count as an atom's unless the density has a maximum there.", "The values leave out spin–orbit coupling."], "values": {"mean_charges_e": {"Pt": -0.47, "In": 1.14, "Al": 2.18}, "charges_of_unlike_sites_e": {"Pt1": -0.39, "Pt2": -0.53, "Pt3": -0.42, "Pt4": -0.38, "Pt5": -0.58}, "mean_basin_volumes_Å3": {"Pt": 17.5, "In": 12.7, "Al": 5.1}}, "structure": {"cell": {"a": 3.983, "c": 15.946}, "sites": [["Pt", "1a", 0, 0, 0], ["Pt", "1b", 0, 0, 0.5], ["Pt", "2g", 0, 0, 0.255], ["Pt", "4i", 0, 0.5, 0.1271], ["Pt", "4i", 0, 0.5, 0.3831], ["In", "1c", 0.5, 0.5, 0], ["In", "2h", 0.5, 0.5, 0.2537], ["Al", "1d", 0.5, 0.5, 0.5]], "relaxed_in": "r²SCAN", "starting_structure": "a calculated one from the Alexandria database"}, "ground_state": {"method": "r²SCAN", "program": "our DFT code", "energy_above_hull_meV_per_atom": 6, "magnetic_order": "none"}, "run_times": {"this_property": ["Our DFT code, r²SCAN single point with Bader charges (16 atoms, 864 k-points): 24 s on 16 vCPUs (AMD EPYC)."]}}